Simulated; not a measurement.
{"film": "amorphous In–Ga–Zn oxide (In:Ga:Zn = 1:1:4)", "defect": "an oxygen vacancy", "method": "Plane-wave PAW DFT in VASP 6.6.1, with the potentials In_d, Ga_d_GW, Zn, O and H, at 450 eV, in a periodic amorphous cell of about 72 metal atoms, made self-consistent at the one k-point (¼, ¼, ¼). Each run begins with a rough one in PBEsol, which in a charged cell gives a BRMIX warning, as it starts from neutral atoms. Every run is a single point at a structure that r²SCAN relaxed in our DFT code, in a cell that a learned potential had quenched. A defect's structure is a minimum from a search about one site. It needn't be the lowest there, nor its charge the stable one. The cell has one defect for about 100 O, and a uniform background cancels any charge. Its O are matched to the perfect film's by the least movement, which also names any vacant site, and a distance from the defect is from the nearest of that site and its H. r²SCAN and LAK are meta-GGAs, and HSE06 is a screened hybrid. A shift is a core electron's binding energy, as XPS sees it, less its element's mean in the perfect cell. An initial-state shift has no hole, and is that of the depth of r²SCAN's 1s level, for the metals too. A shift with the hole comes from the cost in total energy of taking an electron from one atom's O 1s, In 3d, Ga 2p or Zn 2p shell and out of the cell, while the valence electrons relax, without spin, and the atoms and the other core electrons are held. That cost less the 1s level's depth is set against its mean over eight O, or two atoms of that metal, drawn at random from the perfect cell, and the difference is added to the initial-state shift. A defect's cell is aligned with the perfect one on the levels of the half of the atoms that lie furthest from the defect. The atoms described are any hydroxyl's O, the nearest metal to any H on metal and, where electrons are trapped, the nearby metal or pair of metals whose spheres gain most s electrons in r²SCAN. Beside an H, those must also match the metals that hold the electrons in our DFT code. If that leaves no O or no metal, the most changed one is added, which is that within 4 Å whose 1s level the defect moves most, up or down. In, Ga and Zn count as bonded to O within 2.65, 2.35 and 2.5 Å, and to H within 2.45, 2.2 and 2.25, and H to O within 1.3.", "film's_making": "The film is modelled by 6 cubic, periodic and stoichiometric cells of 156 atoms, with no surface and no hydrogen of their own. A learned potential cooled each from a melt, at 10 K/ps from 1,900 to 700 K, at no pressure. 2 more of this film's cells were dropped for beginning to crystallise. r²SCAN relaxed the cells to zero pressure, though a cube keeps a shear stress of about 1 GPa, and aged them: it put a vacancy (neutral, and +2) or a proton at each O, or a hydride beside each metal atom, relaxed, undid that and relaxed again, and kept any form that was over 0.04 eV lower with no O–O or metal–metal bond. A wider search can still find lower ones. A sputtered or ALD film isn't made so, and its structure may differ.", "known_errors": "An initial-state shift can have the wrong sign beside a defect: in our first 450 or so defects, r²SCAN's hole added 0.4 to 1.0 eV at a hydroxyl, and took 0.3 to 1.0 eV from a metal with trapped electrons, 0.2 ± 0.1 from a hydride's metal and 0.1 ± 0.2 from an O beside a vacancy. Beside a charged defect that was alone, with no free carriers, the shifts would be roughly 0.2 eV higher for each positive charge and lower for each negative one, which can be 100% of them, and that isn't added. The few drawn atoms leave the zero of the shifts with a hole unsure by about 0.04 eV, or 8% of a shift of 0.5 eV. In five defects' cells, a cutoff of 600 eV or four k-points moved r²SCAN's shifts by at most 0.01 eV, or 2% of their mean size. Between gases, such shifts were within about 5% of those of PySCF with all electrons, though each metal had only two or three gases. No larger cell was tried, and no second code has repeated a film.", "lab_check": "Against hydroxyls' measured O 1s shifts in eight crystalline hydroxides and oxyhydroxides, r²SCAN's were 14% (0.16 eV) off on average, mostly too small, which passes our bar of 25%. LAK's and HSE06's were 12% off. In amorphous InGaZnO₄, ZnGa₂O₄ and ZnAl₂O₄, seven separations of O 1s from a metal's line, less the same in that metal's own oxide, were 92% (0.23 eV) off in r²SCAN, which misses that bar, though the sources themselves scatter by 0.1 to 0.3 eV. The shifts of metal–metal bonds in GaSe and InSe had the right sign and were 33% too small, but are too few for a test. No shift at a vacancy or a hydride was checked.", "series": "XPS shifts: oxygen vacancies in amorphous In–Ga–Zn oxide (In:Ga:Zn = 1:1:4)", "cell": {"name": "cell 3, site 83", "atoms_with_no_defect": "In12 Ga12 Zn48 O84", "side_Å": 12.46, "film's_density_g/cm³": 5.7}, "charge": "+2", "metals_about_the_vacant_site_in_the_perfect_film": "InZn3", "atoms_within_4_Å_of_the_defect_or_described_below,_by_their_numbers_in_this_cell,_xyz_in_Å": "the vacant site: 0.00 0.00 0.00; In 9: 1.38 0.78 -0.20; O 117: 1.04 -0.43 -1.81; O 100: 0.11 1.73 1.27; O 101: -1.87 -0.89 -1.02; Zn 34: -0.26 0.29 2.45; Zn 62: 0.90 -2.11 -0.96; Zn 28: -2.11 0.96 -1.39; O 78: 2.76 -0.13 1.09; Ga 23: -2.45 -1.59 0.57; O 125: -1.68 -1.04 2.26; O 106: 0.40 -2.80 1.14; O 143: -0.68 1.66 -2.67; O 149: 1.98 2.52 -1.03; O 154: -3.05 1.85 0.23; Zn 37: 0.09 3.19 -1.75; O 98: 1.17 -0.47 3.43; O 127: -0.38 -3.26 -1.72; Zn 44: -1.68 -2.10 -2.61; O 124: 2.72 -2.56 -0.45; In 11: 0.48 0.25 -3.74; Ga 15: 0.67 3.48 1.86", "about_this_form": ["A wider search in r²SCAN has since found a lower form at this site and charge."], "atoms": [{"line": "O 1s of atom 100", "is": "the most changed O within 4 Å", "neighbours_(and_how_many_O_each_metal_has)": "Zn at 1.90 Å (3 O), Ga at 1.93 Å (5 O), In at 2.16 Å (4 O)", "from_the_defect_Å": 2.15, "in_the_perfect_film": "Ga at 1.82 Å (4 O), Zn at 1.95 Å (4 O), In at 2.16 Å (5 O)", "moved_from_there_Å": 1.13, "initial-state_shift_in_r²SCAN_eV": 0.51, "of_which_the_change_from_the_perfect_film_eV": 0.86, "shift_with_the_hole_eV": {"r²SCAN": 0.33, "LAK": 0.36, "HSE06": 0.39}}, {"line": "Zn 2p of atom 34", "is": "the most changed metal within 4 Å", "neighbours": "O at 1.89, 1.90 and 1.95 Å; nearest metal Zn at 3.11 Å", "from_the_defect_Å": 2.48, "in_the_perfect_film": "O at 1.94, 1.95, 1.96 and 2.09 Å; nearest metal In at 3.28 Å", "moved_from_there_Å": 0.55, "initial-state_shift_in_r²SCAN_eV": 0.76, "of_which_the_change_from_the_perfect_film_eV": 1.13, "shift_with_the_hole_eV": {"r²SCAN": 0.79, "LAK": 0.8, "HSE06": 0.87}}], "other_atoms_within_4_Å": {"columns": "the atom (and its neighbours), its distance from the defect in Å, its initial-state shift in r²SCAN, and the change in that from the perfect film, in eV", "rows": ["In 9 (4 O, was 5 O) 1.60 0.46 0.39", "O 117 (In2Zn, was In2Zn2) 2.13 -0.06 0.15", "O 101 (GaZn2) 2.30 -0.08 0.39", "Zn 62 (4 O, was 5 O) 2.48 0.17 0.18", "Zn 28 (4 O, was 5 O) 2.70 0.20 0.26", "O 78 (InGa2Zn) 2.97 0.50 0.23", "Ga 23 (4 O) 2.97 0.09 0.06", "O 125 (InGaZn2) 3.00 0.71 0.33", "O 106 (In2Zn2) 3.06 0.18 0.15", "O 143 (InZn3) 3.22 0.12 0.07", "O 149 (InZn3) 3.37 0.15 -0.18", "O 154 (InZn3) 3.58 0.09 -0.07", "Zn 37 (5 O, was 4 O) 3.64 0.46 0.07", "O 98 (GaZn2) 3.65 -0.16 0.08", "O 127 (InZn3) 3.70 -0.30 0.09", "Zn 44 (4 O) 3.75 -0.34 0.18", "O 124 (GaZn3) 3.76 0.20 0.00", "In 11 (5 O) 3.78 0.44 0.17", "Ga 15 (5 O, was 4 O) 4.00 0.86 0.69"]}, "initial-state_shifts_in_r²SCAN_of_the_cell's_83_O": {"mean_change_from_the_perfect_film_of_the_12_within_4_Å_eV": 0.18, "greatest_eV": {"here": 0.95, "at_the_same_sites_in_the_perfect_film": 0.78}, "number_over_+0.8_eV": {"here": 2, "at_the_same_sites_in_the_perfect_film": 0}}, "rough_addition_to_the_shifts_beside_the_defect_if_it_were_alone,_with_no_background_or_free_carriers,_as_a_point_charge_in_the_film's_calculated_static_permittivity_eV": 0.44, "mean_seconds_for_one_hole_on_16_vCPUs,_with_the_last_two_starting_from_r²SCAN's_orbitals": {"the start in PBEsol": 220, "r²SCAN": 342, "LAK": 281, "HSE06": 1946}, "run_times": ["r²SCAN ground state, with core levels and field gradients, in VASP, 2 runs (155 to 156 atoms): 456 to 616 s each on 16 vCPUs (AMD EPYC).", "single points with a core hole in r²SCAN, then LAK, then HSE06, in VASP, 2 runs (155 atoms): 2,623 to 2,958 s each on 16 vCPUs (AMD EPYC, Intel Xeon).", "LAK ground state, with core levels and field gradients, in VASP (155 atoms): 703 s on 16 vCPUs (AMD EPYC).", "HSE06 ground state, with core levels and field gradients, in VASP (155 atoms): 2,080 s on 16 vCPUs (Intel Xeon)."]}